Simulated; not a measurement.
{"material": "amorphous Zr₀.₆Ti₀.₄O₂ on GaN", "family": "amorphous insulators on GaN and silicon carbide", "design": {"channel": "GaN", "host": "Zr", "guest": "Ti", "share": 0.4, "nitrogen": 0}, "what": "one cell of amorphous Zr₀.₆Ti₀.₄O₂", "formula": "Ti14Zr21O70", "method": "Quenched from the melt with the learned potential PET-MAD, which also gave the vibrations, and relaxed with its cell in r²SCAN (our DFT code). The gap with vibrations is from one snapshot, so its difference from the gap at rest is noisy. A gap is at Γ. It passes over one filled level for every 20 anions, and up to as many empty ones that are spread over fewer than ten atoms. The optical permittivity is from r²SCAN in VASP.", "check_against_measurements": {"summary": "Barriers for holes were compared with 18 photoemission values from three groups, mostly of simple oxides on GaN. A change of insulator within one group's values was 0.63 eV off, against 1.03 eV for predicting no change, but among the metal oxides alone it was hardly better than predicting no change. Barriers for electrons failed the same check (1.6 eV off, no better than no change), and oxynitrides, the interface's own dipole and the other properties are unchecked.", "properties": {"barrier for holes": {"bar": "missed, with an error in a change of 0.63 eV, where 0.5 was allowed and predicting no change gives 1.03", "least_change_taken_as_resolved": "0.65 eV"}}, "failed": {"barrier for electrons": "an error in a change of 1.63 eV, against a bar of 0.50 and 1.60 for predicting no change"}}, "known_limit": "Against 12 measured cases on GaN and SiC, ten of this method's conduction edges were within about 0.8 eV, as often high as low. MgO's was about 3 eV too low, and that of an oxide of Al and Ti 1.5 eV too high. So a change in the barrier for electrons between insulators was no better than predicting none.", "caveats": ["By our own rule, a cell is partly crystallised if its cations' strongest Bragg peak is over half a perfect crystal's. Glassy ones have 0.15 to 0.4 of it, and some lie between.", "The hybrid's gaps of these glasses can miss those of real films by about 2 eV either way. Silica's is 9.9 eV against a measured 8.9 (Afanas'ev and Stesmans, 2000), and MgO's barriers on GaN are 2.3 eV for holes and 0.1 for electrons, against a measured 1.2 and 2.8 (Supardan and colleagues, 2019)."], "quench_ps": 13.8, "partly_crystallised": false, "density_g_cm3": 4.151, "optical_permittivity_zz": 4.268, "gap_ev": {"r2scan": 3.656, "hse06": 4.584, "dielectric_dependent_pbe0": 5.202, "dielectric_dependent_pbe0_with_vibrations": 5.143}, "cations": {"Ti": {"anions_around": 5.214, "median_bond_angstrom": 1.918}, "Zr": {"anions_around": 6.333, "median_bond_angstrom": 2.132}}, "largest_force_left_ev_angstrom": 0.035, "structure_from_learned_potential": {"lattice_angstrom": [[11.351, 0.0, 0.0], [0.0, 11.351, 0.0], [0.0, 0.0, 11.351]], "sites_fractional": [["O", 0.3654, 0.2089, 0.3555], ["Ti", 0.4554, 0.4592, 0.6616], ["Zr", 0.0786, 0.7413, 0.3259], ["O", 0.8531, 0.5172, 0.9145], ["Ti", 0.488, 0.4742, 0.1149], ["Ti", 0.8651, 0.0075, 0.3035], ["O", 0.5682, 0.0696, 0.5289], ["O", 0.2159, 0.7511, 0.6986], ["O", 0.3379, 0.5333, 0.1219], ["O", 0.3418, 0.4499, 0.7785], ["O", 0.1231, 0.5632, 0.3221], ["O", 0.7033, 0.3331, 0.9265], ["O", 0.4877, 0.8358, 0.1128], ["Zr", 0.4089, 0.1866, 0.1778], ["O", 0.0521, 0.2906, 0.1201], ["Zr", 0.0516, 0.0523, 0.7318], ["Ti", 0.7157, 0.1465, 0.1127], ["Zr", 0.2861, 0.4445, 0.9548], ["Ti", 0.6479, 0.7796, 0.7369], ["Ti", 0.8426, 0.7322, 0.1824], ["O", 0.8361, 0.345, 0.3927], ["O", 0.4493, 0.0039, 0.7646], ["O", 0.9064, 0.4353, 0.1704], ["O", 0.5017, 0.7345, 0.7359], ["O", 0.3232, 0.8944, 0.9278], ["Ti", 0.8765, 0.6941, 0.8783], ["Zr", 0.3601, 0.8349, 0.7623], ["O", 0.4685, 0.4123, 0.9741], ["O", 0.1196, 0.2897, 0.3329], ["Zr", 0.1563, 0.1789, 0.0381], ["O", 0.2283, 0.9847, 0.7225], ["O", 0.8009, 0.6239, 0.2824], ["O", 0.2405, 0.2672, 0.893], ["O", 0.2014, 0.075, 0.1876], ["O", 0.3402, 0.0963, 0.0264], ["Zr", 0.9763, 0.4275, 0.0039], ["O", 0.9141, 0.8609, 0.2688], ["Zr", 0.3134, 0.0898, 0.8458], ["Zr", 0.9372, 0.2651, 0.2609], ["O", 0.2788, 0.3065, 0.112], ["O", 0.8011, 0.5389, 0.5562], ["O", 0.0379, 0.9317, 0.6096], ["O", 0.5504, 0.6361, 0.9816], ["Zr", 0.1237, 0.6156, 0.7677], ["Zr", 0.7426, 0.4559, 0.2562], ["O", 0.3202, 0.3753, 0.5561], ["O", 0.344, 0.1985, 0.7025], ["O", 0.1261, 0.0658, 0.9049], ["O", 0.6521, 0.4982, 0.1121], ["Zr", 0.2105, 0.336, 0.6995], ["O", 0.0345, 0.6802, 0.9288], ["O", 0.731, 0.658, 0.8003], ["O", 0.4044, 0.5815, 0.5648], ["O", 0.7963, 0.9997, 0.4532], ["O", 0.1315, 0.5018, 0.0731], ["Zr", 0.3295, 0.9198, 0.1019], ["O", 0.7498, 0.0954, 0.9505], ["Ti", 0.149, 0.6691, 0.0492], ["Zr", 0.4071, 0.0628, 0.5953], ["O", 0.4312, 0.0064, 0.2348], ["O", 0.6184, 0.4381, 0.3844], ["O", 0.0067, 0.6927, 0.1567], ["Zr", 0.6633, 0.5019, 0.9066], ["O", 0.2491, 0.0591, 0.5027], ["O", 0.2477, 0.6327, 0.9189], ["O", 0.8766, 0.8571, 0.857], ["O", 0.0916, 0.2096, 0.6711], ["O", 0.6886, 0.8111, 0.1799], ["O", 0.9834, 0.1098, 0.3647], ["O", 0.6446, 0.8598, 0.8993], ["Ti", 0.5757, 0.918, 0.25], ["Zr", 0.194, 0.4295, 0.2395], ["Zr", 0.8149, 0.2402, 0.8331], ["O", 0.3268, 0.4768, 0.3573], ["O", 0.6835, 0.946, 0.7017], ["O", 0.5617, 0.1581, 0.0955], ["O", 0.2145, 0.7124, 0.4611], ["O", 0.8738, 0.0766, 0.7639], ["O", 0.7908, 0.7081, 0.0237], ["O", 0.9542, 0.6666, 0.7168], ["O", 0.7885, 0.2998, 0.6724], ["O", 0.1386, 0.9098, 0.3716], ["O", 0.5445, 0.3479, 0.5684], ["Zr", 0.7288, 0.3846, 0.5346], ["Ti", 0.619, 0.7673, 0.0294], ["Ti", 0.6707, 0.9452, 0.5233], ["Zr", 0.1937, 0.8798, 0.5456], ["O", 0.8887, 0.1088, 0.1706], ["O", 0.5847, 0.4843, 0.7497], ["O", 0.9649, 0.7172, 0.4602], ["O", 0.2161, 0.7849, 0.1438], ["O", 0.1181, 0.4503, 0.8441], ["O", 0.1551, 0.5132, 0.6177], ["Ti", 0.7697, 0.9733, 0.8406], ["Ti", 0.8648, 0.6803, 0.575], ["O", 0.4845, 0.3503, 0.2219], ["O", 0.3764, 0.8858, 0.5827], ["Ti", 0.2613, 0.5577, 0.4952], ["O", 0.7275, 0.7745, 0.5839], ["Zr", 0.1646, 0.1078, 0.3589], ["Zr", 0.4482, 0.3576, 0.4104], ["O", 0.5883, 0.872, 0.3973], ["O", 0.7505, 0.2791, 0.1908], ["O", 0.9628, 0.277, 0.9137], ["O", 0.6973, 0.0307, 0.239]]}, "structure_after_r2scan": {"lattice_angstrom": [[11.702, -0.058, 0.208], [-0.058, 11.325, 0.176], [0.208, 0.176, 11.193]], "sites_fractional": [["O", 0.4116, 0.2068, 0.3892], ["Ti", 0.4616, 0.4809, 0.6659], ["Zr", 0.0639, 0.7457, 0.3308], ["O", 0.8378, 0.5099, 0.9324], ["Ti", 0.4841, 0.491, 0.1093], ["Ti", 0.8467, 0.0047, 0.3121], ["O", 0.5674, 0.07, 0.5328], ["O", 0.22, 0.7528, 0.6994], ["O", 0.3325, 0.5364, 0.1208], ["O", 0.3431, 0.4639, 0.7806], ["O", 0.1357, 0.5953, 0.253], ["O", 0.6816, 0.3286, 0.8824], ["O", 0.4903, 0.8403, 0.1258], ["Zr", 0.4194, 0.1902, 0.1892], ["O", 0.0276, 0.258, 0.071], ["Zr", 0.0669, 0.0579, 0.7398], ["Ti", 0.7184, 0.1412, 0.1091], ["Zr", 0.2864, 0.45, 0.9562], ["Ti", 0.6557, 0.7764, 0.7465], ["Ti", 0.8337, 0.7395, 0.1891], ["O", 0.8343, 0.3354, 0.3703], ["O", 0.4496, 0.0105, 0.7442], ["O", 0.9248, 0.4332, 0.165], ["O", 0.5091, 0.7543, 0.7341], ["O", 0.3385, 0.9013, 0.9239], ["Ti", 0.8766, 0.6764, 0.8923], ["Zr", 0.3649, 0.8441, 0.7529], ["O", 0.4661, 0.4194, 0.9757], ["O", 0.1132, 0.281, 0.3011], ["Zr", 0.1725, 0.176, 0.0447], ["O", 0.236, 0.9895, 0.7212], ["O", 0.7973, 0.6166, 0.2802], ["O", 0.2555, 0.2701, 0.8934], ["O", 0.2022, 0.0619, 0.1897], ["O", 0.3551, 0.0992, 0.0304], ["Zr", 0.9824, 0.4241, 0.9831], ["O", 0.8997, 0.8586, 0.2911], ["Zr", 0.327, 0.092, 0.8432], ["Zr", 0.9365, 0.2573, 0.2367], ["O", 0.2803, 0.3017, 0.1224], ["O", 0.8029, 0.5212, 0.5715], ["O", 0.0486, 0.9353, 0.6195], ["O", 0.5471, 0.6362, 0.0089], ["Zr", 0.1259, 0.6172, 0.7792], ["Zr", 0.7554, 0.4492, 0.2359], ["O", 0.3335, 0.395, 0.5634], ["O", 0.3451, 0.2026, 0.6911], ["O", 0.1439, 0.0692, 0.909], ["O", 0.6486, 0.4763, 0.1046], ["Zr", 0.2202, 0.3408, 0.7054], ["O", 0.0213, 0.6302, 0.9468], ["O", 0.7354, 0.6529, 0.8108], ["O", 0.4105, 0.6058, 0.5675], ["O", 0.7871, 0.0063, 0.4667], ["O", 0.1363, 0.4748, 0.0709], ["Zr", 0.3357, 0.9199, 0.102], ["O", 0.7455, 0.0911, 0.9489], ["Ti", 0.1373, 0.6563, 0.0824], ["Zr", 0.3982, 0.0769, 0.5706], ["O", 0.4294, 0.0094, 0.2455], ["O", 0.6284, 0.4223, 0.3665], ["O", 0.9959, 0.7207, 0.1541], ["Zr", 0.6598, 0.4941, 0.9106], ["O", 0.2382, 0.0624, 0.4883], ["O", 0.2322, 0.6329, 0.9277], ["O", 0.8807, 0.8443, 0.8719], ["O", 0.1054, 0.2151, 0.6722], ["O", 0.6875, 0.8209, 0.1894], ["O", 0.9673, 0.1064, 0.3588], ["O", 0.6513, 0.8557, 0.9086], ["Ti", 0.5692, 0.9218, 0.2634], ["Zr", 0.2072, 0.4321, 0.2365], ["Zr", 0.8015, 0.2312, 0.8093], ["O", 0.311, 0.4858, 0.3677], ["O", 0.6983, 0.9431, 0.7097], ["O", 0.5666, 0.1754, 0.109], ["O", 0.1993, 0.7081, 0.4566], ["O", 0.8916, 0.0686, 0.7757], ["O", 0.7827, 0.7042, 0.0373], ["O", 0.9564, 0.6583, 0.7293], ["O", 0.7735, 0.259, 0.6382], ["O", 0.1218, 0.9076, 0.3742], ["O", 0.5515, 0.3751, 0.5715], ["Zr", 0.7298, 0.3753, 0.5188], ["Ti", 0.62, 0.7691, 0.0447], ["Ti", 0.6623, 0.9483, 0.5353], ["Zr", 0.1934, 0.8776, 0.5474], ["O", 0.8729, 0.0939, 0.1683], ["O", 0.572, 0.5177, 0.7593], ["O", 0.9591, 0.6952, 0.4679], ["O", 0.215, 0.7903, 0.131], ["O", 0.125, 0.4424, 0.8441], ["O", 0.1631, 0.5171, 0.6268], ["Ti", 0.7847, 0.964, 0.8467], ["Ti", 0.8613, 0.6649, 0.5916], ["O", 0.4621, 0.3682, 0.2273], ["O", 0.3695, 0.8954, 0.5677], ["Ti", 0.2733, 0.5687, 0.5104], ["O", 0.7346, 0.7654, 0.594], ["Zr", 0.1383, 0.092, 0.3544], ["Zr", 0.4544, 0.3723, 0.4152], ["O", 0.5859, 0.8687, 0.411], ["O", 0.771, 0.2817, 0.1495], ["O", 0.9342, 0.3069, 0.864], ["O", 0.6843, 0.0379, 0.2519]]}, "run_times": ["r²SCAN and HSE06 on the channel's crystal in our DFT code (4 atoms): 11 s on 16 vCPUs (Intel Xeon).", "melt, quench and vibrations of the glass with PET-MAD, 6 runs (105 atoms): 2,204 to 2,506 s each on 4 vCPUs (AMD EPYC).", "r²SCAN relaxation of the glass in our DFT code, 6 runs (105 atoms): 229 to 558 s each on 16 vCPUs (AMD EPYC).", "levels of the glass in our DFT code, once with HSE06 and twice with dielectric-dependent PBE0, 6 runs (105 atoms): 241 to 384 s each on 16 vCPUs (AMD EPYC).", "melt and quench of the insulator on the channel with PET-MAD, 10 runs (282 atoms): 758 to 1,678 s each on 16 vCPUs (AMD EPYC, Intel Xeon).", "r²SCAN relaxation of the stack in our DFT code, 10 runs (372 atoms): 337 to 527 s each on 16 vCPUs (AMD EPYC, Intel Xeon)."]}